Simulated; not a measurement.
{"formula": "Ta2GaC", "space_group": "P6_3/mmc", "property": "dilute substitutional solute", "of": {"solute": "Al"}, "method": {"name": "r²SCAN supercell, relaxed in a fixed cell and corrected for its strain", "program": "dft", "known_error": "In pure non-magnetic metals, plain r²SCAN missed 22 measured heats of solution by 0.13 eV on average and up to 0.5, 32 changes of volume by 0.6 Å³ and up to 3.8, with transition metals' the worst, and 18 bindings with a vacancy by 0.07 eV and up to 0.2, and all three heats at saturation were 0.3 to 0.7 eV too high; no compound was checked."}, "notes": ["One atom of Al took the place of one of Ga or Ta or C in a supercell of 72 atoms that repeats every 9.3 Å, and the atoms were relaxed in the fixed cell. Each of three unlike sites was calculated.", "The values leave out spin–orbit coupling."], "structure": {"cell": {"a": 3.105, "c": 13.572}, "sites": [["Ta", "4f", "1/3", "2/3", 0.5909], ["Ga", "2c", "1/3", "2/3", 0.25], ["C", "2a", 0, 0, 0]], "relaxed_in": "r²SCAN", "starting_structure": "a calculated one from the Materials Project"}, "values": {"replaces": "Ga", "heat_of_solution_from_its_element_eV": -0.21, "chemical_potential_of_the_replaced_atom_for_that_heat_from_its_element_eV": -0.21, "heat_of_solution_at_saturation_eV": 0.1, "change_of_volume_Å3_per_solute_atom": 2.3}, "ground_state": {"method": "r²SCAN", "program": "dft", "energy_above_hull_meV_per_atom": 0, "magnetic_order": "none"}, "notes_on_the_results": {"notes": ["Its heat of solution on Ga is −0.21 eV, counted from fcc Al (space group Fm-3m), so dissolving it gives off heat. That is for the growth of the host that favours the solute most, with a chemical potential, counted from the element at 0 K, of −0.21 eV for Ga, in equilibrium with solid Ta₂C from the Materials Project. The heat would be 0.91 eV on Ta and 4.87 eV on C, in the growth that favours each. So those differences needn't be site preferences. The Al prefers the site of Ga to that of Ta by 1.36 eV where the host is grown poorest in Ga or C, and the site of Ga to that of Ta by 0.94 eV where it is poorest in Ta. At saturation the heat on Ga is 0.10 eV, with chemical potentials, counted from the elements at 0 K, of −0.31 eV for Al and −0.21 eV for Ga, in equilibrium with solid Ta₃GaC₂ (structure by analogy), solid TaGaAl₂ from OQMD and solid Ta₂C from the Materials Project. That heat depends on how stable solid Ta₃GaC₂ and solid TaGaAl₂ really are, for which only a predicted structure was used. The higher the heat at saturation, the less dissolves.", "With the Al on Ga, relaxing moves the nearest atoms: 6 Ta by 0.01 Å outwards; 6 Ga by 0.03 Å inwards. The Al stays on the site, and as nearest neighbours has 6 Ta at 2.82 Å and 6 Ga at 3.08 Å. By the cell's stress and the host's bulk modulus, each atom of Al would swell the crystal by 2.3 Å³, or 16% of a mean atom's volume. This state has no moments, and no run started with one on the solute.", "On Ta the Al would change the volume by −0.2 Å³, and has 3 C at 2.11 Å. On C it would change the volume by +14.9 Å³, and has 6 Ta at 2.38 Å.", "No site between the atoms was calculated. Each cell was relaxed again after the Al had been pushed 0.3 Å off its place, so that no symmetry could hold it. That gained no more than 0.02 eV. A lower form may still have been missed. Zero-point motion and the entropy of vibrations are left out."]}, "run_times": {"this_property": ["Choice of a supercell: 2 s on 16 vCPUs (AMD EPYC).", "r²SCAN single point, 3 runs (8 atoms, 2,205 k-points): 11 to 18 s each on 4 vCPUs (Intel Xeon), summing to 44 s.", "r²SCAN relaxation in a fixed cell, 9 runs (72 atoms, 18 k-points): from 21 s (4 steps) to 84 s (5 steps) on 16 vCPUs (AMD EPYC), summing to 6.5 min.", "r²SCAN single point, 6 runs (72 atoms): from 33 s (18 k-points, spin-polarised) to 2.1 min (245 k-points) on 16 vCPUs (AMD EPYC), summing to 7.4 min.", "Together these used 3.8 vCPU-hours.", "Its runs, timed or not, include those on the perfect crystal, but not any shared ones behind its elements' energies and its competing phases."]}}